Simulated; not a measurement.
{"formula": "Cu3ZnCo4O12", "space_group": "Im-3", "property": "magnetic ground state among collinear orders", "method": {"name": "r²SCAN+U (U = 2.3 eV on Co)", "program": "dft", "known_error": "On oxides and halides with a U in our tests, it told rightly whether a magnet has a net moment or is an antiferromagnet in 158 of 184, missed measured ordered moments by 0.3 μB on average, and gave an order to 10 of 11 that really have none. Its competing phases and elements may have used any of our builds. Put on one zero, their energies agreed within 0.13 meV per atom in nine of ten, but about one magnetic run in fifty ended in another state."}, "notes": ["The moments are spins alone, and a site's is that within a sphere whose radius is about 0.4 of its atom's shortest bond.", "r²SCAN binds monovalent Cu in oxides too weakly against divalent Cu and the metal, by about 0.1 eV for each Cu atom in our test against measurement. So it makes Cu₂O unstable against CuO and Cu, though the real one is stable."], "caution": "Some of these results are doubtful; see the notes after them.", "values": {"magnetic_order": "ferromagnetic", "kind_of_order_is_decided_in_this_method": true, "net_moment_μB_per_formula_unit": 0.38, "magnetisation_T": 0.025, "site_moments_μB": {"Co": 0.03, "O": [0.05, -0.05]}, "spin_polarisation_at_fermi_level_percent": -29, "list_of_orders": [{"order": "parallel spins", "energy_meV_per_magnetic_atom": 0}, {"order": "no moments", "energy_meV_per_magnetic_atom": 4.4}, {"order": "parallel spins (1.6 μB on only 3/4 of the Co)", "energy_meV_per_magnetic_atom": 149}, {"order": "parallel spins (1.7 μB on Co)", "energy_meV_per_magnetic_atom": 165}, {"order": "spins opposed in all of the Co–Co pairs at 3.52 Å and none at 4.98 Å (1.6 μB on Co)", "energy_meV_per_magnetic_atom": 468}]}, "structure": {"cell": {"a": 7.043}, "sites": [["Cu", "6b", 0, 0.5, 0.5], ["Zn", "2a", 0, 0, 0], ["Co", "8c", 0.25, 0.25, 0.25], ["O", "24g", 0, 0.173, 0.306]], "relaxed_in": "r²SCAN+U (U = 2.3 eV on Co)", "starting_structure": "a calculated one from the Alexandria database"}, "ground_state": {"method": "r²SCAN+U", "program": "dft", "energy_above_hull_meV_per_atom": 134}, "notes_on_the_results": {"notes": ["By their coarse meshes of k-points, the list's energies can be several meV off.", "The polarisation is averaged over about 0.1 eV, and is negative since it favours the minority spin.", "One compound that might be among its lowest competing phases, Cu₅Co₁₉O₃₂ (structure by analogy, space group R3m, with 56 atoms in its primitive cell), went uncalculated, so the energy above the hull may be too low.", "This is the lowest state found from 15 collinear starts. The list's distances and energies, per Co, are from rougher runs with fewer k-points, on the structure relaxed from parallel spins. With the two compared states relaxed and with the full k-points, the best other state lies 4.4 meV per Co higher. The list leaves out further states, from +204 up.", "A run that starts from free atoms' orbitals, with high parallel spins, ends instead in another metallic state with moments of 1.7 μB. That lies 23 meV per atom above the lowest state that a search of the orbitals finds, with both on a starting guess that a learned potential had relaxed and DFT hadn't.", "The ground state's Fermi level lies about 0.3 eV below a gap of about 0.4 eV, with 1 hole between them for every 20 atoms.", "The crystal comes out as a metal with its U, which suits insulators: a U favours moments, and an order of charges or orbitals that would open a gap can be missed."]}}